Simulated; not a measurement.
{"formula": "SrCaNF", "space_group": "R3m", "property": "point defect", "of": {"defect": "interstitial H"}, "method": {"name": "HSE06 supercell at one k-point, with the atoms held where r²SCAN left them after a search in PBEsol, and corrected for its size", "program": "VASP 6.6.1, with our DFT code for the band gap and the permittivities, and pydefect 0.10.1 for the correction", "known_error": "Hydrogen's levels were 0.09 eV from measured ones on average in eight semiconductors."}, "notes": ["Charges from +1 to −1 were calculated, in a supercell of 48 atoms whose images lie 9.6 Å apart. There, at one mean-value k-point, away from Γ, VASP relaxed eleven defect structures with PBEsol, and then, with r²SCAN, the best at each charge that the defect held. A relaxation stops, often at its first step in the second functional, once it is predicted to gain under 4 meV more in the first or 8 meV in the second, and that gain is counted. One that runs out of steps may have up to 50 meV left. The size correction (after Kumagai and Oba) uses a static permittivity of 12 to 22 by axis.", "Only its likeliest places were calculated, so a lower one may have been missed. Only the nearest neighbours are listed, so longer bonds may be left out.", "The remaining notes are on the crystal's structure and ground state.", "The gap in r²SCAN is typically 20 to 30% too narrow, by our tests."], "caution": "Some of these results are doubtful; see the notes after them.", "values": {"host_band_gap_eV": 2.85, "stable_charges": null, "transition_levels": [{"charges": "+1/-1", "above_valence_band_eV": null, "below_conduction_band_eV": null}]}, "structure": {"cell": {"a": 3.644, "c": 17.791}, "sites": [["Sr", "3a", 0, 0, 0], ["Ca", "3a", 0, 0, 0.4805], ["N", "3a", 0, 0, 0.7462], ["F", "3a", 0, 0, 0.2378]], "relaxed_in": "r²SCAN", "starting_structure": "a calculated one from the Open Quantum Materials Database"}, "ground_state": {"method": "r²SCAN", "program": "our DFT code", "energy_above_hull_meV_per_atom": 21, "magnetic_order": "none"}, "notes_on_the_results": {"notes": ["VASP then ran HSE06 on two of the defect's structures and on the perfect cell, with the atoms held. Those are the states that were stable in r²SCAN or might become so, and the hybrid hasn't tested any other charge. The valence-band top is the perfect cell's highest level, moved by r²SCAN's step from its k-point to the true top, and the gap of 2.9 eV is HSE06's by our DFT code.", "As the Fermi level rises through the gap, the defect's charge seems to go from +1 to −1. (+1/−1) isn't settled: at a charge of 0, the search for a trapped electron found only one that has at most a quarter of its orbital on any one atom, and whose depth this method can't give. Such a carrier can still be a small polaron that one atom shares with its neighbours. By r²SCAN or r²SCAN+rVV10, with the self-interaction taken out, most that we examined had over two thirds of their orbital on seven atoms. Whatever that state's energy, the charges +1 and −1 cross 1.92 eV above the valence-band top and 0.93 eV below the conduction-band bottom, so the donor level is at least that deep. The charge of −1 may not be stable at all, since the state at a charge of 0 may lie lower.", "Counting from the valence-band top, the study from r²SCAN's energies, in the same gap, has (+1/−1) unsettled at 1.86 eV.", "At a charge of +1, it has 1 N at 1.02 Å. At a charge of −1, it has 1 Ca at 2.15 Å, 3 Sr at 2.37 Å and 3 F at 2.59 Å.", "HSE06 often makes so wide a gap too narrow, by a few tenths of an eV or, in the widest, by over 2 eV, so levels may lie further from one edge or both than is given, and one just inside the true gap may be missed."]}, "run_times": {"this_property": ["Our DFT code, r²SCAN single point (4 atoms, 196 k-points): 6 s on 4 vCPUs (Intel Xeon).", "Our DFT code, HSE06 single point with band energies (4 atoms, 196 k-points, bands at 2 k-points): 16 s on 16 vCPUs (AMD EPYC).", "Our DFT code, r²SCAN single point with band energies (4 atoms, 256 k-points, bands at 4 k-points): 6 s on 4 vCPUs (Intel Xeon).", "Our DFT code, r²SCAN DFPT Γ-point phonons, permittivity and Born charges with their ground state (4 atoms, 242 k-points, further k-points of its own for the field's response): 27 s on 4 vCPUs (Intel Xeon).", "pydefect, finite-size charge corrections, 17 runs: 1 to 3 s each on 4 vCPUs, summing to 25 s.", "Its runs, timed or not, include those on the perfect crystal, and the semilocal search for the defect's structures."]}}